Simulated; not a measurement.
{"material": "amorphous Ta₅₇Hf₂₃Nb₂₀ oxide", "family": "optical oxide films and glasses", "design": {"base": "Ta", "second": "Nb", "second_percent": 20, "third": "Hf", "third_percent": 23, "fourth": null, "fourth_percent": 0}, "nominal_atomic_percent": {"Hf": 6.79, "Nb": 5.91, "O": 70.46, "Ta": 16.84}, "method": "One cell of this glass, which learned potentials quenched from the melt and DFT then relaxed. One cell's values scatter about the glass's. Springs kept the hot anions from pairing. So fast a quench leaves more disorder than a real glass has, and the composition may really crystallise or unmix. VASP then calculated the cells in r²SCAN+rVV10 at one k-point, without spin. A cell counts as relaxed if no force is over 0.15 eV/Å. A learned potential proposes how the ions follow a strain or a field, and directions in which it slides are pinned. That can leave one cell's modulus a fifth too high. The moduli are Voigt's averages, an upper bound. Neighbours are counted within 1.32 times the cation's usual distance to its three nearest anions, and their means are over the cations. The mean bond length averages each kind of bond's median. The formation energy is from the elements' crystals and molecules, whose runs had their own cutoff and k-meshes, with no correction. The electrons' responses are plain r²SCAN's. The spectrum is of independent electrons on a finer mesh, with the empty bands raised by HSE06's shift. Tauc's line is fitted where α is 30,000 to 200,000 per cm, and no gap is given where it ends well below the cells' lowest transitions. The index is at 633 nm, from ε∞ in a finite field, with that spectrum's dispersion.", "check_against_measurements": {"summary": "Against measurements on dense films and bulk glasses of oxides and oxynitrides, this method's mean error, and its root-mean-square error in a change, were: density 1% low and 5% (45 cases); Young's modulus 18% low and 21% (29 cases); index 1% high and 3% (34 cases); dielectric constant κ 3% low and 37% (76 cases); Tauc gap 13% low and 23% (31 cases, and 1 with no value). Over amorphous materials of all sorts, they were 1% high and 2% for 50 bond lengths, and 1% high and 13% for 53 coordination numbers. No formation energy or thermal conductivity was compared.", "properties": {"density": {"bar": "met", "least_change_taken_as_resolved": "12%"}, "Young's modulus": {"bar": "missed, with an error in a change of 21% (23% among films), against a bar of 11% and 64% for predicting no change", "least_change_taken_as_resolved": "26%"}, "refractive index": {"bar": "missed, with an error in a change of 4.1% among films, against a bar of 3.5% and 19% for predicting no change", "least_change_taken_as_resolved": "7%"}, "dielectric constant κ": {"bar": "missed, with an error in a change of 37% (45% among films), against a bar of 15% and 90% for predicting no change", "least_change_taken_as_resolved": "57%"}, "Tauc gap": {"bar": "missed, with an error in a change of 23%, against a bar of 9% and 39% for predicting no change", "least_change_taken_as_resolved": "26%"}, "mean bond length": {"bar": "missed, with an error in a change of 2.7% among films, against a bar of 2% and 22% for predicting no change", "least_change_taken_as_resolved": "4%"}, "mean coordination number": {"bar": "missed, with an error in a change of 13% (15% among films), against a bar of 10% and 69% for predicting no change", "least_change_taken_as_resolved": "17%"}}}, "atoms_in_the_cell": {"Hf": 7, "Nb": 6, "O": 69, "Ta": 16}, "density_g_per_cm3": 7.893, "youngs_modulus_gpa": 110.659, "mean_coordination": 6.103, "mean_bond_length_angstrom": 2.018, "formation_energy_ev_per_atom": -3.137, "static_dielectric_constant": 24.777, "refractive_index": 2.237, "tauc_gap_ev": 4.142, "bulk_modulus_gpa": 113.792, "shear_modulus_gpa": 41.355, "electronic_dielectric_constant": 4.78, "hse06_gap_between_levels_at_gamma_ev": 4.295, "failures": [], "structure_from_the_learned_potential": {"cubic_cell_side_angstrom": 10.822, "positions_angstrom": {"Hf": [[1.454, 9.203, 9.331], [3.298, 7.952, 3.925], [7.519, 9.743, 7.811], [3.362, 4.326, 4.087], [9.523, 6.696, 9.305], [9.93, 1.065, 6.033], [0.999, 1.959, 3.406]], "Nb": [[4.396, 0.179, 9.827], [0.241, 1.955, 9.174], [4.953, 5.113, 7.16], [4.498, 0.686, 2.673], [2.758, 2.579, 7.286], [6.283, 8.173, 2.309]], "O": [[3.884, 0.224, 0.78], [0.18, 5.113, 10.086], [8.739, 6.649, 0.458], [7.78, 3.416, 3.177], [8.046, 8.265, 3.229], [5.893, 9.406, 9.181], [4.472, 5.444, 5.476], [1.371, 3.515, 8.51], [8.964, 5.858, 3.217], [6.775, 5.035, 7.326], [5.488, 9.759, 2.589], [5.927, 1.15, 10.152], [5.179, 7.295, 3.502], [8.848, 8.641, 9.149], [4.897, 2.994, 6.861], [3.088, 6.805, 9.818], [3.409, 4.465, 8.194], [0.995, 0.44, 4.914], [1.06, 1.445, 7.314], [3.331, 1.405, 8.957], [3.957, 9.366, 5.242], [9.738, 2.578, 7.52], [7.772, 1.685, 5.877], [2.803, 7.154, 2.032], [10.01, 7.663, 5.663], [6.991, 3.55, 0.475], [10.017, 8.994, 0.959], [9.651, 5.651, 7.606], [6.006, 0.205, 7.253], [7.286, 8.782, 6.005], [5.453, 2.071, 1.904], [5.165, 5.393, 10.341], [8.193, 0.255, 9.203], [9.291, 10.133, 6.811], [5.263, 3.517, 4.094], [3.53, 9.259, 9.377], [3.031, 1.568, 3.365], [2.469, 4.777, 0.16], [10.327, 2.528, 4.646], [7.323, 2.796, 8.53], [6.691, 5.701, 1.816], [6.848, 7.015, 9.483], [1.741, 9.219, 0.49], [9.279, 10.653, 4.387], [8.468, 4.237, 5.66], [2.379, 6.137, 4.392], [5.478, 0.807, 4.338], [2.396, 3.326, 5.564], [10.331, 3.385, 2.282], [9.509, 2.492, 10.038], [0.606, 7.395, 9.182], [0.486, 0.596, 2.091], [3.472, 0.963, 6.335], [1.909, 3.74, 2.646], [2.592, 9.695, 3.039], [4.745, 6.942, 7.777], [0.034, 8.289, 3.157], [8.327, 0.726, 0.807], [1.562, 6.083, 7.215], [1.687, 8.345, 5.218], [0.059, 5.157, 4.767], [8.371, 4.9, 9.507], [0.31, 0.082, 9.562], [1.041, 2.548, 0.05], [0.29, 6.005, 1.645], [4.301, 4.809, 2.193], [5.027, 7.647, 0.678], [1.809, 9.643, 7.433], [7.266, 8.968, 0.708]], "Ta": [[9.361, 4.151, 4.045], [8.495, 4.106, 7.586], [7.024, 5.514, 10.738], [8.637, 9.897, 10.8], [6.135, 3.807, 2.45], [5.945, 1.546, 6.006], [5.022, 7.727, 9.46], [0.967, 9.627, 2.073], [2.426, 10.272, 5.83], [9.719, 7.112, 2.085], [0.757, 4.128, 1.044], [0.832, 6.647, 5.59], [8.819, 8.979, 4.985], [1.793, 5.482, 9.052], [3.71, 6.079, 0.879], [7.633, 2.011, 10.212]]}}, "structure_relaxed_by_dft": {"cubic_cell_side_angstrom": 10.689, "positions_angstrom": {"Hf": [[1.611, 8.906, 9.222], [3.631, 7.442, 4.248], [7.483, 10.139, 7.662], [2.962, 3.981, 3.79], [9.184, 6.677, 9.093], [10.053, 1.005, 6.005], [0.779, 1.664, 3.149]], "Nb": [[4.55, 0.283, 9.607], [0.166, 1.744, 9.125], [4.821, 5.193, 6.94], [4.26, 0.673, 2.6], [2.7, 2.661, 7.301], [6.377, 8.427, 2.073]], "O": [[3.875, 0.239, 0.691], [10.667, 5.136, 9.858], [8.524, 6.512, 0.467], [7.462, 3.161, 3.196], [8.089, 8.234, 3.154], [6.098, 9.342, 9.095], [4.427, 5.848, 5.282], [1.251, 3.494, 8.427], [8.672, 5.658, 3.182], [6.601, 4.99, 7.184], [5.796, 10.083, 2.344], [6.172, 0.975, 10.292], [5.369, 7.535, 3.329], [8.764, 8.72, 8.949], [4.779, 3.067, 6.771], [2.877, 6.933, 9.657], [3.312, 4.541, 8.085], [1.058, 0.385, 4.884], [1.069, 1.317, 7.402], [3.506, 1.614, 8.883], [4.089, 8.992, 5.483], [9.634, 2.516, 7.469], [7.428, 1.146, 6.22], [2.779, 7.268, 2.188], [9.834, 7.623, 5.524], [6.873, 3.524, 0.532], [10.177, 8.573, 0.864], [9.38, 5.604, 7.417], [5.528, 0.347, 7.589], [7.128, 8.977, 6.017], [5.043, 2.216, 1.832], [4.969, 5.515, 10.267], [8.655, 0.582, 9.051], [9.362, 9.977, 6.712], [4.94, 3.575, 4.107], [3.676, 9.28, 9.132], [2.835, 1.742, 3.377], [2.194, 4.859, 0.125], [10.221, 2.423, 4.554], [7.246, 2.711, 8.553], [6.474, 5.586, 1.851], [6.856, 6.922, 9.304], [2.038, 9.01, 0.471], [9.218, 10.638, 4.307], [8.19, 3.841, 5.584], [2.205, 5.831, 4.208], [5.213, 0.797, 4.312], [2.302, 3.369, 5.635], [9.92, 3.127, 2.154], [9.598, 2.875, 10.201], [0.474, 7.294, 8.937], [0.618, 0.047, 2.085], [3.439, 0.958, 6.261], [1.58, 3.498, 2.368], [2.97, 9.762, 3.166], [4.655, 6.916, 7.707], [0.2, 7.845, 3.128], [8.635, 0.736, 0.803], [1.456, 6.04, 6.986], [1.787, 8.194, 4.98], [10.541, 5.003, 4.716], [8.152, 4.829, 9.363], [0.333, 10.516, 9.627], [1.197, 2.262, 10.642], [0.136, 5.66, 1.617], [4.013, 4.865, 2.136], [4.966, 7.751, 0.641], [1.804, 9.454, 7.309], [7.545, 8.969, 0.612]], "Ta": [[9.099, 3.93, 3.934], [8.322, 3.991, 7.496], [6.867, 5.44, 10.663], [9.063, 9.803, 10.578], [5.884, 3.794, 2.486], [5.55, 1.442, 6.057], [5.094, 7.768, 9.336], [1.446, 9.047, 2.174], [2.522, 10.001, 5.72], [9.556, 6.916, 2.089], [0.366, 3.877, 0.762], [0.719, 6.534, 5.337], [8.665, 9.001, 4.957], [1.609, 5.498, 8.867], [3.481, 6.133, 0.821], [7.727, 2.023, 10.266]]}}, "run_times": ["melt and quench on the learned potential PET-MAD-S 1.6 (with VASP's single points, to correct its pressure), 6 runs (98 to 102 atoms): 6,443 to 7,236 s each on 4 vCPUs (AMD EPYC).", "r²SCAN+rVV10 relaxation in VASP, 6 runs (98 to 102 atoms): 611 to 2,812 s each on 16 vCPUs (AMD EPYC, Intel Xeon).", "r²SCAN response to a field in VASP, 4 runs (98 to 102 atoms): 2,091 to 3,770 s each on 16 vCPUs (AMD EPYC, Intel Xeon).", "r²SCAN+rVV10 force constants in VASP, 4 runs (98 to 102 atoms): 605 to 1,443 s each on 16 vCPUs (AMD EPYC, Intel Xeon).", "r²SCAN+rVV10 elastic constants in VASP, 6 runs (98 to 102 atoms): 1,119 to 1,594 s each on 16 vCPUs (AMD EPYC, Intel Xeon).", "HSE06 levels in VASP, 4 runs (98 to 102 atoms): 286 to 396 s each on 16 vCPUs (AMD EPYC).", "r²SCAN optical spectrum in VASP, 4 runs (98 to 102 atoms): 774 to 1,276 s each on 16 vCPUs (AMD EPYC).", "r²SCAN response to a field in VASP (again, by damped steps, as the Born charges had missed their sum rule) (98 atoms): 4,994 s on 16 vCPUs (AMD EPYC)."]}